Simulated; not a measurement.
{"formula": "Rb4Pu3HfS8", "space_group": "R-3m", "property": "plasma frequency and Fermi velocity", "method": {"name": "r²SCAN+rVV10", "program": "The DFT code and BoltzTraP2 26.3.1", "known_error": "In our tests on 28 metals, its plasma frequencies missed the measured ones by 13% in the median and were mostly too high, most of all in the magnets Fe and FeSn, at 1.7 and 2.6 times the measured."}, "notes": ["BoltzTraP2 interpolated the bands from 8672 irreducible k-points. The sums over the Fermi surface are at 300 K, without spin–orbit coupling. The plasma frequency is Drude's, unscreened. All electrons are taken to have one mean free path λ, which isn't calculated. Correlations that make electrons heavier are left out.", "In reality an actinide's 5f bands are much changed by spin–orbit coupling and by correlation, which are left out, so these figures are only a rough guide wherever those bands reach the Fermi level.", "These are the figures of the magnetic order that is given, and can change much with that order.", "The remaining notes are on the crystal's structure and ground state.", "A partly filled 5f shell has several states in r²SCAN, and a calculation can end in one that is up to 0.1 eV per atom above the lowest, with another gap and another ranking of the magnetic orders. In our tests, r²SCAN's volumes for metals with moments on plutonium ran from 6% too small to 10% too large.", "The ground state's moments on plutonium are the spins alone, without the orbital moments that spin–orbit coupling brings. The real moments on plutonium, and their order, may be quite different, and in many such metals they vanish.", "DFT can miss strong correlation in the 5f bands of plutonium, so the real states at the Fermi level may be quite different.", "r²SCAN+rVV10 can give a metal moments that are too large, or that the real one lacks, and can choose the wrong order."], "caution": "The crystal's structure or ground state is in some doubt; see the notes after the results.", "values": {"plasma_frequency_eV": 0.58, "rms_fermi_velocity_1e5_m_per_s": 0.78, "resistivity_times_mean_free_path_1e-16_ohm_m2": 153, "lowest_plasma_frequency_eV": 0.41, "highest_plasma_frequency_eV": 0.65, "resistivity_times_mean_free_path_along_best_axis_1e-16_ohm_m2": 121, "resistivity_times_mean_free_path_along_worst_axis_1e-16_ohm_m2": 323, "spin_polarisation_of_current_percent": 100}, "structure": {"cell": {"a": 8.142, "c": 22.721}, "sites": [["Rb", "3a", 0, 0, 0], ["Rb", "9e", 0.5, 0, 0], ["Pu", "9d", 0.5, 0, 0.5], ["Hf", "3b", 0, 0, 0.5], ["S", "6c", 0, 0, 0.2337], ["S", "18h", 0.154, 0.846, 0.5633]], "relaxed_in": "r²SCAN+rVV10", "starting_structure": "a calculated one from the Alexandria database"}, "ground_state": {"method": "r²SCAN+rVV10", "program": "dft", "energy_above_hull_meV_per_atom": 16, "magnetic_order": "ferromagnetic", "kind_of_order_is_decided_in_this_method": false}, "notes_on_the_results": {"notes": ["The plasma frequency is 0.65 eV in the ab plane and 0.41 along c, with a root mean square of 0.58.", "The resistivity times λ is 121 × 10⁻¹⁶ Ω m² in the ab plane and 323 along c, with a harmonic mean of 153.", "The mean plasma frequency is 0.58 eV for the majority spin and 0.01 eV for the minority spin, which add in squares. In these sums the two spins have 0.57 and 0.00 states per eV and atom. With one relaxation time, the current's spin polarisation is 100%, in favour of the majority spin.", "The remaining notes are on the crystal's structure and ground state.", "The magnetic order is undecided, since the lowest states are too close to rank with confidence.", "Spin–orbit coupling takes the ground state's density of states at the Fermi level from 0.53 to 0.79 per eV per atom. So large a change may come from a sharp peak, and is then unreliable."]}, "run_times": {"this_property": ["r²SCAN+rVV10 single point with band energies, 38 runs (16 atoms, 8×8×8 k-mesh, spin-polarised): from 2.6 min (bands at 28 k-points) to 13 min (bands at 457 k-points) on 16 vCPUs, summing to 5.0 h.", "BoltzTraP2, band interpolation and Boltzmann transport, 6 runs (16 atoms, 12 bands): from 3 s (165 irreducible k-points) to 50 s (2,635 irreducible k-points) on 4 vCPUs, summing to 77 s.", "BoltzTraP2, band interpolation and Boltzmann transport (16 atoms, 12 bands, 8,672 irreducible k-points): 5.3 min on 32 vCPUs (AMD EPYC).", "Together these used 83 vCPU-hours."]}}